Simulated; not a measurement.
{"formula": "InGaAsP", "space_group": "R3m", "property": "Seebeck coefficient against doping and temperature", "of": {"carriers": "electrons"}, "method": {"name": "Boltzmann equation at a constant relaxation time, on r²SCAN's bands with spin–orbit coupling and without rVV10", "program": "The DFT code and BoltzTraP2 26.3.1", "known_error": "In our tests on 18 doped crystals with gaps under 1 eV in r²SCAN, it missed 76 measured coefficients by 24 μV/K in the median, and nine in ten by under 100."}, "notes": ["BoltzTraP2 interpolated the bands from 183 k-points that symmetry leaves distinct, and misses further points near the edges by about 1 meV.", "The undoped values hang on the gap, and the coefficient above all on the assumption that electrons and holes have the same relaxation time. At 300 K they hold only for a perfect crystal, since a real one's defects can outnumber so few carriers.", "Each mass is that of one parabolic band with as many electrons and the same conductivity or Seebeck coefficient. Those are of the electrons alone, and count the undoped crystal's own among them.", "The values without an axis are for grains of all orientations side by side.", "While one sign of carrier conducts, the coefficient depends on how the relaxation time changes with energy, and not on its length. The second set of values has scattering in proportion to the density of states, which in doped crystals missed measurements by more, nearly always falling short, and sometimes had the wrong sign.", "Doping only moves the Fermi level in the static crystal's bands, which is crude at 10²¹ per cm³. Phonon drag and polarons are left out, and whether the crystal can be so doped or so heated isn't calculated."], "caution": "Some of these results are doubtful; see the notes after them.", "values": {"net_doping_per_cm3": [1e+18, 1e+19, 1e+20, 1e+21], "seebeck_coefficient_microvolt_per_K": {"300 K": [-170, -61, -38, null], "600 K": [-231, -122, -73, null], "900 K": [-148, -173, -110, null]}, "seebeck_coefficient_with_scattering_by_density_of_states_microvolt_per_K": {"300 K": [-108, -15, 8, null], "600 K": [-177, -44, 6, null], "900 K": [-157, -78, 1, null]}, "seebeck_coefficient_by_axis_microvolt_per_K": {"a": {"300 K": [-170, -63, -41, null], "600 K": [-231, -127, -77, null], "900 K": [-143, -179, -114, null]}, "c": {"300 K": [-167, -52, -7, null], "600 K": [-234, -101, -30, null], "900 K": [-169, -140, -77, null]}}, "conductivity_over_relaxation_time_1e18_per_ohm_m_s": {"300 K": [0.33, 2.3, 13, null], "600 K": [0.32, 2.1, 13, null], "900 K": [0.73, 2.0, 12, null]}, "conductivity_over_relaxation_time_by_axis_1e18_per_ohm_m_s": {"a": {"300 K": [0.39, 2.8, 18, null], "600 K": [0.38, 2.6, 17, null], "900 K": [0.9, 2.5, 17, null]}, "c": {"300 K": [0.21, 1.3, 3.6, null], "600 K": [0.19, 1.2, 3.5, null], "900 K": [0.37, 0.99, 3.6, null]}}, "undoped_seebeck_coefficient_microvolt_per_K": {"300 K": -268, "600 K": -161, "900 K": -116}, "undoped_seebeck_coefficient_with_scattering_by_density_of_states_microvolt_per_K": {"300 K": -457, "600 K": -243, "900 K": -169}, "undoped_seebeck_coefficient_by_axis_microvolt_per_K": {"a": {"300 K": -228, "600 K": -144, "900 K": -108}, "c": {"300 K": -452, "600 K": -238, "900 K": -156}}, "undoped_conductivity_over_relaxation_time_1e18_per_ohm_m_s": {"300 K": 0.0037, "600 K": 0.15, "900 K": 0.65}, "undoped_conductivity_over_relaxation_time_by_axis_1e18_per_ohm_m_s": {"a": {"300 K": 0.0045, "600 K": 0.18, "900 K": 0.81}, "c": {"300 K": 0.002, "600 K": 0.079, "900 K": 0.32}}, "undoped_carriers_of_each_sign_per_cm3": {"300 K": 8000000000000000.0, "600 K": 4.3e+17, "900 K": 2.4e+18}, "fermi_level_above_the_conduction_band_bottom_eV": {"300 K": [0.03, 0.18, 0.48, null], "600 K": [-0.01, 0.15, 0.46, null], "900 K": [-0.01, 0.12, 0.43, null]}, "conductivity_mass_in_electron_masses": {"300 K": [0.085, 0.12, 0.22, null], "600 K": [0.1, 0.13, 0.22, null], "900 K": [0.13, 0.15, 0.23, null]}, "seebeck_mass_in_electron_masses": {"300 K": [0.073, 0.096, 0.27, null], "600 K": [0.087, 0.11, 0.27, null], "900 K": [0.11, 0.13, 0.29, null]}, "highest_power_factor_over_relaxation_time_1e10_W_per_m_K2_s": {"300 K": 2.0, "600 K": 7.7, "900 K": 18}, "doping_at_that_power_factor_per_cm3": {"300 K": 1e+20, "600 K": 1e+20, "900 K": 1e+20}, "seebeck_coefficient_at_that_power_factor_microvolt_per_K": {"300 K": -38, "600 K": -71, "900 K": -104}, "with_a_coefficient_of_at_least_100_microvolt_per_K": {"highest_power_factor_over_relaxation_time_1e10_W_per_m_K2_s": {"300 K": 0.98, "600 K": 3.4}, "doping_at_that_power_factor_per_cm3": {"300 K": 2e+18, "600 K": 2e+19}, "seebeck_coefficient_at_that_power_factor_microvolt_per_K": {"300 K": -126, "600 K": -101}}, "gap_of_these_bands_eV": 0.27}, "structure": {"cell": {"a": 4.065, "c": 20.116}, "sites": [["In", "3a", 0, 0, 0], ["Ga", "3a", 0, 0, 0.4948], ["As", "3a", 0, 0, 0.6158], ["P", "3a", 0, 0, 0.1266]], "relaxed_in": "r²SCAN+rVV10", "starting_structure": "a calculated one from the Alexandria database"}, "ground_state": {"method": "r²SCAN+rVV10", "program": "dft", "energy_above_hull_meV_per_atom": 88, "magnetic_order": "none"}, "notes_on_the_results": {"notes": ["The undoped crystal's own electrons and holes change the coefficient by 10 μV/K or more up to 10¹⁸ per cm³ at 600 K and up to 10¹⁹ at 900 K, and the second set's often at heavier doping and lower temperature too. Those values hang on the gap, and on giving electrons and holes the same relaxation time. r²SCAN usually makes a gap too narrow. HSE06 gives these bands a gap of 0.61 eV.", "The bands have a gap of 0.27 eV, against a gap of 0.37 eV without spin–orbit coupling.", "Within 0.3 eV of their bottom, the conduction bands have minima at Γ (one valley).", "A null Seebeck coefficient at one doping is where the Fermi level would lie over 0.5 eV beyond the gap, which wasn't calculated.", "The highest power factor is sought among the dopings of 10¹⁷ to 10²¹ per cm³ that give the coefficient the carriers' own sign, and leave the Fermi level within 0.5 eV of the gap. At 300, 600 and 900 K it is still rising at one of those limits. At 300 and 600 K its coefficient is under 100 μV/K in size, so the carriers' own conduction of heat would leave a poor thermoelectric.", "The remaining notes are on the crystal's structure and ground state.", "In r²SCAN+rVV10, a gap as narrow as this crystal's is often half the real one, or less."]}, "run_times": {"this_property": ["r²SCAN single point, 2 runs (4 atoms): 4 s (108 k-points) and 9 s (500 k-points) on 4 vCPUs (AMD EPYC).", "r²SCAN single point with band energies, 4 runs (4 atoms, 256 k-points): from 7 s (bands at 19 k-points) to 12 s (bands at 150 k-points) on 4 vCPUs (AMD EPYC), summing to 36 s.", "r²SCAN+SOC single point with band energies, 3 runs (4 atoms, 196 k-points): from 18 s (bands at 16 k-points) to 24 s (bands at 52 k-points) on 4 vCPUs (AMD EPYC), summing to 65 s.", "r²SCAN+SOC single point with band energies (4 atoms, 196 k-points, bands at 85 k-points): 8 s on 16 vCPUs (AMD EPYC).", "BoltzTraP2, band interpolation and Boltzmann transport (4 atoms, 10 bands, 183 irreducible k-points): 20 s on 4 vCPUs (AMD EPYC).", "BoltzTraP2, band interpolation and search for valleys (4 atoms, 10 bands, 183 irreducible k-points): 17 s on 4 vCPUs (AMD EPYC).", "Together these used 12 vCPU-minutes."]}}